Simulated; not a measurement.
{"formula": "Ba2Cu3P4", "space_group": "Ibam", "property": "surface energy and work function", "of": {"face": "(1 1 0)", "termination": "P, with Ba at 0.91 Å beneath it as cut"}, "method": {"name": "r²SCAN on a slab", "program": "dft", "known_error": "In our r²SCAN tests, work functions were 0.2 eV too low on average and up to 0.7 (37 faces of 16 crystals), and five elements' mean surface energies within 21% of measurement; compounds' are untested."}, "notes": ["The surface stress is rough: in our test on one face of a metal, it went from 0.8 to 1.9 N/m with the mesh and the thickness.", "The cut isn't flat, but goes round some atoms.", "The cut breaks 16.7 Ba–P (3.19 to 3.39 Å) and 8.3 Cu–P (2.48 Å) bonds per nm², for the two new faces together.", "The slab is bare and stoichiometric. A learned potential (PET-OMat) chose its cut and starting positions, from which r²SCAN relaxed it. A reconstruction may have been missed, and no other thickness was tried."], "structure": {"cell": {"a": 9.341, "b": 12.358, "c": 6.193}, "sites": [["Ba", "8j", 0.202, 0.3911, 0], ["Cu", "4a", 0, 0, 0.25], ["Cu", "8g", 0, 0.2187, 0.25], ["P", "8j", 0.1324, 0.1215, 0], ["P", "8j", 0.1329, 0.6613, 0]], "relaxed_in": "r²SCAN", "starting_structure": "a calculated one from the Materials Project", "slab": {"atoms": 36, "thickness_A": 14.9, "surface_cell": {"a": 6.19, "b": 8.34, "gamma": 68.2}}}, "values": {"surface_energy_J_per_m2": 0.62, "work_function_eV": 3.55, "tensile_surface_stress_averaged_over_directions_N_per_m": 0.1, "outer_atoms_move_out_from_slab_middle_A": {"P": -0.2}}, "ground_state": {"method": "r²SCAN", "program": "dft", "energy_above_hull_meV_per_atom": 0, "magnetic_order": "none"}, "notes_on_the_results": {"notes": ["Another cut of this face gives 0.59 J/m², as the mean of its two sides."]}, "run_times": {"this_property": ["The learned potential PET-OMat, first guess at the structure, which DFT may not use (18 atoms): 7 s on 4 vCPUs (AMD EPYC).", "The learned potential PET-OMat, screening and relaxations of candidate slabs, 3 runs (at most 112 atoms): from 86 s (1 face) to 6.4 min (13 faces) on 16 vCPUs (AMD EPYC), summing to 9.6 min.", "r²SCAN relaxation in a fixed cell, 5 runs (cell with vacuum): from 35 s (36 atoms, 24 k-points, 4 steps) to 3.1 min (90 atoms, 12 k-points, 9 steps) on 16 vCPUs (AMD EPYC), summing to 6.9 min.", "r²SCAN single point, 9 runs: from 26 s (18 atoms, 9×9×9 k-mesh) to 2.9 min (90 atoms, 24 k-points, cell with vacuum) on 16 vCPUs (AMD EPYC), summing to 11 min.", "Together these used 7.4 vCPU-hours.", "These runs were for 5 cuts of its faces together."]}}